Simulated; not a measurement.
{"formula": "C3H5F5N2Ti", "space_group": "P-1", "property": "electric field gradients and quadrupole couplings", "method": {"name": "r²SCAN+rVV10", "program": "dft", "known_error": "In our tests on 74 crystals, 83 quadrupole couplings of various elements lay typically 10% from the measured ones, and within 25% four times in five, though small ones can be far off."}, "notes": ["The gradients are for atoms at rest. Vzz is the tensor's principal value of largest size. A coupling is the size of eQVzz/h, for the isotope's tabulated quadrupole moment Q (Stone, IAEA, INDC(NDS)-0833, 2021). A site's number counts its element's sites in the structure's order.", "Our tests had no ²H, and no ¹⁴N in a molecule. Where water or a CH₃, NH₃ or NH₄ group turns, a measured coupling is an average, and can be far smaller.", "The remaining notes are on the crystal's structure and ground state.", "In a crystal of molecules, the gap in r²SCAN+rVV10 was typically 35 to 45% narrower than by G₀W₀ in our tests."], "structure": {"cell": {"a": 8.434, "b": 9.914, "c": 10.027, "alpha": 119.21, "beta": 91.96, "gamma": 112.46}, "sites": [["Ti", "2i", 0.1759, 0.3738, 0.1827], ["Ti", "2i", 0.2147, 0.0038, 0.8224], ["C", "2i", 0.1755, 0.3858, 0.6041], ["C", "2i", 0.2021, 0.8045, 0.2471], ["C", "2i", 0.22, 0.3734, 0.7279], ["C", "2i", 0.3418, 0.6516, 0.8124], ["C", "2i", 0.3342, 0.0898, 0.3633], ["C", "2i", 0.3403, 0.0553, 0.4784], ["N", "2i", 0.2523, 0.5598, 0.6604], ["N", "2i", 0.2479, 0.9322, 0.2216], ["N", "2i", 0.2577, 0.8775, 0.4028], ["N", "2i", 0.3233, 0.5402, 0.855], ["H", "2i", 0.0987, 0.2871, 0.4829], ["H", "2i", 0.1315, 0.6675, 0.1581], ["H", "2i", 0.1869, 0.2615, 0.7353], ["H", "2i", 0.2248, 0.916, 0.1131], ["H", "2i", 0.2441, 0.6119, 0.5964], ["H", "2i", 0.2428, 0.811, 0.4567], ["H", "2i", 0.3798, 0.5746, 0.965], ["H", "2i", 0.3794, 0.2101, 0.3687], ["H", "2i", 0.3946, 0.1401, 0.6053], ["H", "2i", 0.4174, 0.7908, 0.8868], ["F", "2i", 0.0168, 0.6336, 0.9184], ["F", "2i", -0.0004, 0.2071, 0.2258], ["F", "2i", 0.079, 0.0006, 0.6745], ["F", "2i", 0.1252, 0.1531, 0.979], ["F", "2i", 0.193, 0.5562, 0.3724], ["F", "2i", 0.2899, 0.8592, 0.6744], ["F", "2i", 0.3094, 0.9935, 0.9845], ["F", "2i", 0.3312, 0.4998, 0.1192], ["F", "2i", 0.3436, 0.3472, 0.2722], ["F", "2i", 0.4108, 0.1949, 0.8652]], "relaxed_in": "r²SCAN+rVV10", "starting_structure": "a measured one from the Crystallography Open Database"}, "values": {"sites": {"Ti1": {"Vzz_1e21_V_per_m2": -5.89, "asymmetry": 0.23, "isotope": "49Ti", "quadrupole_coupling_size_MHz": 35.2, "highest_NQR_line_MHz": 7.5}, "Ti2": {"Vzz_1e21_V_per_m2": -4.5, "asymmetry": 0.17, "isotope": "49Ti", "quadrupole_coupling_size_MHz": 26.9, "highest_NQR_line_MHz": 5.75}, "C1": {"Vzz_1e21_V_per_m2": -2.72, "asymmetry": 0.33}, "C2": {"Vzz_1e21_V_per_m2": -2.15, "asymmetry": 0.1}, "C3": {"Vzz_1e21_V_per_m2": -2.67, "asymmetry": 0.34}, "C4": {"Vzz_1e21_V_per_m2": -2.34, "asymmetry": 0.2}, "C5": {"Vzz_1e21_V_per_m2": -2.77, "asymmetry": 0.27}, "C6": {"Vzz_1e21_V_per_m2": -2.57, "asymmetry": 0.46}, "N1": {"Vzz_1e21_V_per_m2": -3.66, "asymmetry": 0.56, "Vzz_axis": "at 90° to the line to its nearest atom, an H", "isotope": "14N", "quadrupole_coupling_size_MHz": 1.81, "highest_NQR_line_MHz": 1.61}, "N2": {"Vzz_1e21_V_per_m2": -3.24, "asymmetry": 0.76, "Vzz_axis": "at 90° to the line to its nearest atom, an H", "isotope": "14N", "quadrupole_coupling_size_MHz": 1.6, "highest_NQR_line_MHz": 1.51}, "N3": {"Vzz_1e21_V_per_m2": -3.51, "asymmetry": 0.62, "Vzz_axis": "at 90° to the line to its nearest atom, an H", "isotope": "14N", "quadrupole_coupling_size_MHz": 1.73, "highest_NQR_line_MHz": 1.57}, "N4": {"Vzz_1e21_V_per_m2": -3.61, "asymmetry": 0.6, "Vzz_axis": "at 90° to the line to its nearest atom, an H", "isotope": "14N", "quadrupole_coupling_size_MHz": 1.78, "highest_NQR_line_MHz": 1.61}, "H1": {"Vzz_1e21_V_per_m2": 2.91, "asymmetry": 0.07, "isotope": "2H", "quadrupole_coupling_size_MHz": 0.201, "highest_NQR_line_MHz": 0.155}, "H2": {"Vzz_1e21_V_per_m2": 2.84, "asymmetry": 0.08, "isotope": "2H", "quadrupole_coupling_size_MHz": 0.196, "highest_NQR_line_MHz": 0.151}, "H3": {"Vzz_1e21_V_per_m2": 2.86, "asymmetry": 0.08, "isotope": "2H", "quadrupole_coupling_size_MHz": 0.198, "highest_NQR_line_MHz": 0.152}, "H4": {"Vzz_1e21_V_per_m2": 3.15, "asymmetry": 0.11, "isotope": "2H", "quadrupole_coupling_size_MHz": 0.217, "highest_NQR_line_MHz": 0.169}, "H5": {"Vzz_1e21_V_per_m2": 3.27, "asymmetry": 0.11, "isotope": "2H", "quadrupole_coupling_size_MHz": 0.226, "highest_NQR_line_MHz": 0.176}, "H6": {"Vzz_1e21_V_per_m2": 3.24, "asymmetry": 0.11, "isotope": "2H", "quadrupole_coupling_size_MHz": 0.224, "highest_NQR_line_MHz": 0.174}, "H7": {"Vzz_1e21_V_per_m2": 3.28, "asymmetry": 0.12, "isotope": "2H", "quadrupole_coupling_size_MHz": 0.227, "highest_NQR_line_MHz": 0.177}, "H8": {"Vzz_1e21_V_per_m2": 2.85, "asymmetry": 0.08, "isotope": "2H", "quadrupole_coupling_size_MHz": 0.197, "highest_NQR_line_MHz": 0.152}, "H9": {"Vzz_1e21_V_per_m2": 2.9, "asymmetry": 0.09, "isotope": "2H", "quadrupole_coupling_size_MHz": 0.2, "highest_NQR_line_MHz": 0.155}, "H10": {"Vzz_1e21_V_per_m2": 2.8, "asymmetry": 0.11, "isotope": "2H", "quadrupole_coupling_size_MHz": 0.193, "highest_NQR_line_MHz": 0.15}, "F1": {"Vzz_1e21_V_per_m2": 3.71, "asymmetry": 0.24}, "F2": {"Vzz_1e21_V_per_m2": 8.74, "asymmetry": 0.26}, "F3": {"Vzz_1e21_V_per_m2": 3.86, "asymmetry": 0.23}, "F4": {"Vzz_1e21_V_per_m2": 8.63, "asymmetry": 0.29}, "F5": {"Vzz_1e21_V_per_m2": 5.13, "asymmetry": 0.46}, "F6": {"Vzz_1e21_V_per_m2": 4.79, "asymmetry": 0.2}, "F7": {"Vzz_1e21_V_per_m2": 4.23, "asymmetry": 0.29}, "F8": {"Vzz_1e21_V_per_m2": 4.9, "asymmetry": 0.42}, "F9": {"Vzz_1e21_V_per_m2": 3.7, "asymmetry": 0.15}, "F10": {"Vzz_1e21_V_per_m2": 4.54, "asymmetry": 0.07}}}, "ground_state": {"method": "r²SCAN+rVV10", "program": "dft", "energy_above_hull_meV_per_atom": 114, "magnetic_order": "none"}, "notes_on_the_results": {"notes": ["By Löwdin's projections, N1's p orbital along the axis of Vzz holds 1.45 electrons, and the two across it 1.25 each on average; N3's p orbital along the axis of Vzz holds 1.45 electrons, and the two across it 1.25 each on average; N4's p orbital along the axis of Vzz holds 1.45 electrons, and the two across it 1.25 each on average. These counts move charge from anions to cations, so they compare only between sites with like neighbours, and to about 0.03 electron. In our tests an imbalance of under 0.2 electron followed the gradient poorly."]}, "run_times": {"this_property": ["r²SCAN+rVV10 single point with electric field gradients (64 atoms, 72 k-points): 68 s on 16 vCPUs (Intel Xeon).", "r²SCAN+rVV10 single point (64 atoms, 72 k-points): 55 s on 16 vCPUs (AMD EPYC).", "Together these used 33 vCPU-minutes."]}}